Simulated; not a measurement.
{"title": "Pd dissolved in Ni₃Si", "series": ["Guests in Ni₃Si, between the sites", "Guests in Ni₃Si, on the Ni site", "Guests in Ni₃Si, on the Si site", "Pd in silicides, between the sites", "Pd in silicides, on a metal's site", "Pd in silicides, on a non-metal's site"], "method": "Plane-wave PAW DFT in our DFT code, in a neutral periodic cell of the ideal crystal, of fixed size, at 0 K, with no zero-point energy or spin–orbit coupling. The learned potential PET-MAD-S 1.6 proposed starting structures, and gives none of the values. r²SCAN relaxed them with quicker settings: a 2×2×2 k-mesh, a smearing of 0.2 eV, coarser grids, larger cores for a host's late metals, and plane waves that fade out around 390 eV. r²SCAN's energies are single points at those structures, on a 7×7×7 mesh (interpolated from a coarser one) with that cutoff at 510 eV and a search for lower electronic and magnetic states, and are extrapolated from a smearing of 0.1 eV to none. PBEsol, RPBE and optB86b-vdW gave single points on the coarse mesh, with spin only where r²SCAN has moments and with those structures stretched to each one's own lattice, and take r²SCAN's correction for the mesh.", "definitions": "A solution energy is that of putting one guest atom in the crystal, and is positive where that costs energy. The guest comes from face-centred cubic Pd. A removed host atom goes to a reservoir at either of two limits. Each is where the host meets that pure element (face-centred cubic Ni; diamond-cubic Si) or, if that comes first, where the other element's vacancies cost nothing. Each method has its own limits, which are named as in r²SCAN. These are outer bounds, which ignore antisites, the host's other compounds and any that the guest would form. A relaxation volume is by how much the defect would swell a free crystal, from the cell's pressure. The strain energy is roughly what that swelling would take off the solution energy, and hasn't been taken off. A route's highest saddle includes the making of any vacancy, and so is its activation energy in equilibrium, along its easiest direction. Routes and sites that aren't listed aren't compared, and may be lower.", "known_errors": "These solution energies haven't been checked against measurements. Interstitials' barriers in compounds haven't been checked against measurements. In compounds, activation energies were on average 51% off the measured ones, and 9 of 10 were too high. That misses our mark for the values. In tests, a final mesh 1.6 times as dense moved 9 solution energies by 0.03 eV on average (0.9% of their size, and 0.06 eV at most). Cells of twice the size moved 15 solution energies by 0.05 eV on average (1.4% of their size, and 0.19 eV at most). VASP in our DFT code's place moved 9 solution energies by 0.01 eV on average (0.3% of their size, and 0.03 eV at most).", "doubts": ["Some of these results are doubtful; see the notes after them."], "host": {"name": "Ni₃Si", "structure": "Cu₃Au type", "space_group": "Pm-3m (221)", "r²SCAN lattice constants, Å": [3.464, 3.464, 3.464], "r²SCAN bulk modulus, GPa": 240, "supercell": "108 sites, at least 10.39 Å from their images", "formation energy, eV per atom": {"r²SCAN": -0.43, "PBEsol": -0.53, "RPBE": -0.43, "optB86b-vdW": -0.45}, "r²SCAN mean Bader charges, e": {"Ni": -0.16, "Si": 0.47}, "r²SCAN chemical potentials, in eV from the pure elements'": {"Ni-rich": {"Ni": 0.0, "Si": -1.74}, "Si-rich": {"Ni": -0.58, "Si": 0.0}}}, "sites": {"on the Ni site": {"solution energy, eV": {"against pure Ni": {"r²SCAN": 0.49, "PBEsol": 0.43, "RPBE": 0.39, "optB86b-vdW": 0.42}, "Ni-rich": {"r²SCAN": 0.49, "PBEsol": 0.43, "RPBE": 0.39, "optB86b-vdW": 0.42}, "Si-rich": {"r²SCAN": -0.09, "PBEsol": -0.27, "RPBE": -0.18, "optB86b-vdW": -0.18}}, "agreement": "r²SCAN, PBEsol, RPBE and optB86b-vdW put its value against pure Ni from 0.39 to 0.49 eV, a spread of 20% of r²SCAN's value.", "in r²SCAN": {"guest's nearest atoms' distances, Å": {"Ni": [2.51, 2.51, 2.51, 2.51, 2.51, 2.51, 2.51, 2.51], "Si": [2.51, 2.51, 2.51, 2.51]}, "guest's Bader charge, e": -0.58, "guest's Bader volume, Å³": 14.1, "guest's moment, μB": 0.01, "relaxation volume, Å³": 5.5, "those distances in the perfect crystal, Å": {"Si": [2.45, 2.45, 2.45, 2.45], "Ni": [2.45, 2.45, 2.45, 2.45, 2.45, 2.45, 2.45, 2.45]}, "guest's distance from the site, Å": 0.0, "largest move of a host atom, Å": 0.07, "strain energy of the fixed cell, eV": 0.02, "atoms around the guest (x y z from it, Å)": "Ni -1.76 0.00 1.79; Ni 1.76 0.00 1.79; Ni 0.00 -1.76 1.79; Ni -1.76 0.00 -1.79; Ni 0.00 -1.76 -1.79; Ni 0.00 1.76 1.79; Ni 0.00 1.76 -1.79; Ni 1.76 0.00 -1.80; Si -1.78 -1.78 0.00; Si 1.78 -1.78 0.00; Si -1.78 1.78 0.00; Si 1.78 1.78 0.00; Ni 0.00 -3.44 0.00; Ni 3.44 0.00 0.00; Ni -3.44 0.00 0.00; Ni 0.00 3.44 0.00; Ni 0.00 0.00 3.49; Ni 0.00 0.00 -3.49"}}, "on the Si site": {"solution energy, eV": {"against pure Si": {"r²SCAN": 3.0, "PBEsol": 3.21, "RPBE": 2.74, "optB86b-vdW": 2.85}, "Ni-rich": {"r²SCAN": 1.26, "PBEsol": 1.1, "RPBE": 1.04, "optB86b-vdW": 1.05}, "Si-rich": {"r²SCAN": 3.0, "PBEsol": 3.21, "RPBE": 2.74, "optB86b-vdW": 2.85}}, "agreement": "r²SCAN, PBEsol, RPBE and optB86b-vdW put its value against pure Si from 2.74 to 3.21 eV, a spread of 16% of r²SCAN's value.", "in r²SCAN": {"guest's nearest atoms' distances, Å": {"Ni": [2.52, 2.52, 2.52, 2.52, 2.52, 2.52, 2.52, 2.52, 2.52, 2.52, 2.52, 2.52]}, "guest's Bader charge, e": -0.34, "guest's Bader volume, Å³": 13.8, "guest's moment, μB": 0.23, "relaxation volume, Å³": 6.1, "those distances in the perfect crystal, Å": {"Ni": [2.45, 2.45, 2.45, 2.45, 2.45, 2.45, 2.45, 2.45, 2.45, 2.45, 2.45, 2.45]}, "guest's distance from the site, Å": 0.0, "largest move of a host atom, Å": 0.07, "strain energy of the fixed cell, eV": 0.02, "atoms around the guest (x y z from it, Å)": "Ni -1.78 -1.78 0.00; Ni 0.00 -1.78 1.78; Ni -1.78 0.00 -1.78; Ni 0.00 -1.78 -1.78; Ni -1.78 0.00 1.78; Ni 1.78 -1.78 0.00; Ni -1.78 1.78 0.00; Ni 0.00 1.78 1.78; Ni 1.78 0.00 1.78; Ni 1.78 0.00 -1.78; Ni 1.78 1.78 0.00; Ni 0.00 1.78 -1.78; Si 0.00 -3.44 0.00; Si -3.44 0.00 0.00; Si 0.00 0.00 3.44; Si 0.00 0.00 -3.44; Si 3.44 0.00 0.00; Si 0.00 3.44 0.00"}}, "added, as an interstitial": {"solution energy, eV": {"r²SCAN": 3.94, "PBEsol": 3.81, "RPBE": 3.32, "optB86b-vdW": 3.48}, "agreement": "r²SCAN, PBEsol, RPBE and optB86b-vdW put it from 3.32 to 3.94 eV, a spread of 16% of r²SCAN's value.", "in r²SCAN": {"form": "The guest is on a site of Ni, 0.07 Å from its centre. Empty or shared site: Ni (2.4 Å from the guest). An atom of Ni (2.6 Å from the guest) lies off the sites, 2.04 Å from an atom of Ni. An atom of Ni (2.6 Å from the guest) lies off the sites, 2.04 Å from an atom of Ni.", "guest's nearest atoms' distances, Å": {"Ni": [2.54, 2.54, 2.55, 2.55, 2.55, 2.56, 2.56, 2.6, 2.6], "Si": [2.55, 2.55, 2.57, 2.57]}, "guest's Bader charge, e": -0.41, "guest's Bader volume, Å³": 14.0, "guest's moment, μB": 0.01, "relaxation volume, Å³": 23.6, "atoms around the guest (x y z from it, Å)": "Ni 0.00 -1.72 -1.87; Ni 0.00 1.85 1.74; Ni 0.00 1.78 -1.82; Ni 1.76 0.04 -1.85; Ni -1.76 0.04 -1.85; Si -1.78 1.83 -0.07; Si 1.78 1.83 -0.07; Ni 1.85 0.34 1.73; Ni -1.85 0.34 1.73; Si -1.87 -1.73 -0.30; Si 1.87 -1.73 -0.30; Ni -1.02 -1.70 1.69; Ni 1.02 -1.70 1.69; Ni 0.00 -3.36 -0.01; Ni 0.00 -0.02 3.37; Ni 3.47 0.06 -0.07; Ni -3.47 0.06 -0.07; Ni 0.00 3.48 -0.06", "strain energy of the fixed cell, eV": 0.37}}}, "compared": {"Ni-rich": {"lowest of these sites": {"r²SCAN": "Ni site", "PBEsol": "Ni site", "RPBE": "Ni site", "optB86b-vdW": "Ni site"}, "each route's highest saddle over the guest on its lowest site, eV": {"as an interstitial": {"r²SCAN": 4.92, "PBEsol": 4.85, "RPBE": 4.15, "optB86b-vdW": 4.4}, "by Ni vacancies": {"r²SCAN": 2.57, "PBEsol": 2.75, "RPBE": 2.3, "optB86b-vdW": 2.49}}, "lowest of these routes": {"r²SCAN": "by Ni vacancies", "PBEsol": "by Ni vacancies", "RPBE": "by Ni vacancies", "optB86b-vdW": "by Ni vacancies"}}, "Si-rich": {"lowest of these sites": {"r²SCAN": "Ni site", "PBEsol": "Ni site", "RPBE": "Ni site", "optB86b-vdW": "Ni site"}, "each route's highest saddle over the guest on its lowest site, eV": {"as an interstitial": {"r²SCAN": 5.5, "PBEsol": 5.56, "RPBE": 4.71, "optB86b-vdW": 5.0}, "by Ni vacancies": {"r²SCAN": 1.99, "PBEsol": 2.04, "RPBE": 1.73, "optB86b-vdW": 1.88}}, "lowest of these routes": {"r²SCAN": "by Ni vacancies", "PBEsol": "by Ni vacancies", "RPBE": "by Ni vacancies", "optB86b-vdW": "by Ni vacancies"}}}, "notes_on_the_results": {"doubts": ["The route by Ni vacancies has doubts, which its own record lists."]}, "run_times": ["r²SCAN relaxation of the perfect supercell, in our DFT code (108 atoms): 38 s on 16 vCPUs (AMD EPYC).", "r²SCAN single points at the full cutoff, on the fine mesh with a search for lower electronic states, and on the coarse mesh, in our DFT code, 5 runs (108 to 109 atoms): 66 to 88 s each on one H100.", "single points in PBEsol, RPBE, optB86b-vdW, in our DFT code, 4 runs (108 to 109 atoms): 25 to 42 s each on one H100.", "relaxations of a reference crystal or molecule in each functional, in our DFT code, 8 runs (1 to 8 atoms): 6 to 22 s each on 8 vCPUs (AMD EPYC, Intel Xeon).", "a search for single sites' forms with the learned potential PET-MAD-S 1.6, which only proposes structures, 2 runs (108 atoms): 69 to 76 s each on 4 vCPUs (AMD EPYC).", "r²SCAN relaxations of one site, in our DFT code, 2 runs (108 atoms): 61 to 87 s each on 8 vCPUs (AMD EPYC 9755, Intel Xeon 6975P-C).", "a search for forms and paths with the learned potential PET-MAD-S 1.6, which only proposes structures (109 atoms): 5,814 s on 8 vCPUs (Intel Xeon).", "a stretch of the search for the lowest path, which is many r²SCAN relaxations and elastic bands, in our DFT code (109 atoms): 438 s on one H100."]}